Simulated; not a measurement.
{"formula": "Ti3Nb3Sn2", "space_group": "Pmm2", "property": "electric field gradients and quadrupole couplings", "method": {"name": "r²SCAN", "program": "dft", "known_error": "In our tests on 74 crystals, none a known magnet or with a U, 83 quadrupole couplings lay typically 10% from the measured ones, but small ones can be far off, and in four salts with nearly degenerate d orbitals Fe's Mössbauer splittings were mostly 1.6 to 3 times too large."}, "notes": ["The gradients are for atoms at rest. Vzz is the tensor's principal value of largest size. A coupling is the size of eQVzz/h, for the isotope's tabulated quadrupole moment Q (Stone, IAEA, INDC(NDS)-0833, 2021). A site's number counts its element's sites in the structure's order.", "Spin–orbit coupling is left out, which can move the gradients at and beside Sn. In our tests it moved some heavy elements' by next to nothing, and Bi's in Bi₂Se₃ by over half.", "The gradients are those of the magnetic state, whose order, uneven filling of the orbitals or slight distortion can give a site a gradient or an asymmetry that the structure's symmetry forbids. Where it makes a site's atoms differ, the largest is given. An NQR line leaves out the hyperfine field of that order, which would split it.", "The remaining notes are on the crystal's structure and ground state.", "r²SCAN can give a metal moments that are too large, or that the real one lacks, and can choose the wrong order."], "structure": {"cell": {"a": 5.25, "b": 5.306, "c": 5.288}, "sites": [["Ti", "1a", 0, 0, 0], ["Ti", "2h", 0.5, 0.25, 0.2566], ["Nb", "1a", 0, 0, 0.5005], ["Nb", "2f", 0.2471, 0.5, 0.7405], ["Sn", "1b", 0, 0.5, 0.2425], ["Sn", "1c", 0.5, 0, 0.7539]], "relaxed_in": "r²SCAN", "starting_structure": "a calculated one from the Open Quantum Materials Database"}, "values": {"sites": {"Ti1": {"Vzz_1e21_V_per_m2": -2.08, "asymmetry": 0.36, "isotope": "49Ti", "quadrupole_coupling_size_MHz": 12.4, "highest_NQR_line_MHz": 2.62}, "Ti2": {"Vzz_1e21_V_per_m2": 0.77, "asymmetry": 0.33, "isotope": "49Ti", "quadrupole_coupling_size_MHz": 4.57, "highest_NQR_line_MHz": 0.969}, "Nb1": {"Vzz_1e21_V_per_m2": 5.85, "asymmetry": 0.11, "Vzz_axis": "along c (towards a neighbouring Ti)", "isotope": "93Nb", "quadrupole_coupling_size_MHz": 45.3, "highest_NQR_line_MHz": 7.54}, "Nb2": {"Vzz_1e21_V_per_m2": 4.17, "asymmetry": 0.23, "Vzz_axis": "along a (towards a neighbouring Nb)", "isotope": "93Nb", "quadrupole_coupling_size_MHz": 32.2, "highest_NQR_line_MHz": 5.35}, "Sn1": {"Vzz_1e21_V_per_m2": 0.92, "asymmetry": 0.58}, "Sn2": {"Vzz_1e21_V_per_m2": -1.46, "asymmetry": 0.03}}}, "ground_state": {"method": "r²SCAN", "program": "dft", "energy_above_hull_meV_per_atom": 56, "magnetic_order": "ferromagnetic"}, "notes_on_the_results": {"notes": ["By Löwdin's projections, Nb1's d orbitals hold 4.51 electrons, and dxy + dx²−y² − (dxz + dyz)/2 − dz² is −0.16, with z along the axis of Vzz; Nb2's d orbitals hold 4.47 electrons, and dxy + dx²−y² − (dxz + dyz)/2 − dz² is −0.12, with z along the axis of Vzz. These counts move charge from anions to cations, so they compare only between sites with like neighbours, and to about 0.03 electron. A positive imbalance makes Vzz more positive, but uneven p orbitals, which aren't counted, often outweigh it.", "At Ti1, Ti2, Sn1 and Sn2, a coarser mesh of k-points may change the gradient by up to a quarter, or by 0.04 × 10²¹ V/m² where it is small.", "The remaining notes are on the crystal's structure and ground state.", "Another structure of this formula, one from the Materials Project in space group R32, lies 12 meV per atom below the crystal."]}, "run_times": {"this_property": ["r²SCAN single point with electric field gradients, 2 runs (8 atoms, spin-polarised): 6.6 min (2,662 k-points) and 12 min (1,296 k-points) on 16 vCPUs (Intel Xeon).", "r²SCAN single point (8 atoms, 768 k-points, spin-polarised): 3.9 min on 16 vCPUs (Intel Xeon).", "Together these used 6.1 vCPU-hours."]}}